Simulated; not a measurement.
{"fragment": "H", "formula": "H", "covered_by": "(EtCp)*, 4 in the cell, or 2.5 a nm²", "abbreviations": {"EtCp": "ethylcyclopentadienyl, C7H9"}, "face": "Ru(0001)", "about": "Part of a network of reactions for the thermal atomic layer deposition of Ru on itself. The slab was cut from the crystal at rev-vdW-DF2's lattice (a = 2.711, c = 4.276 Å), and is 6.4 Å thick, with its lowest 50% of atoms held. In rev-vdW-DF2's tests of this slab with Cl, CO and an adatom, a finer k-mesh than the energies' moved an energy of adsorption by up to 0.01 eV (0.5%), a wider cell (where the site was the same) by 0.01 eV (0.6%), and more held layers by 0.07 eV (3.3%), where the percentages are of those energies' mean size.", "method": "Plane-wave PAW DFT in our DFT code. rev-vdW-DF2 made the structures and vibrations, from starts that learned potentials proposed, and r²SCAN+rVV10, optB88-vdW and RPBE are single points on those structures. optB88-vdW is close kin to rev-vdW-DF2, so their agreement shows little. RPBE has no dispersion, so it binds large fragments too weakly, to the slab and to each other. A star marks what is adsorbed. Energies are electronic, with no zero-point energy unless they say so. PET-MAD ran with D3 dispersion. The slab is Ru100, with its lowest 50 atoms held, in a cell of 1.59 nm² by 25 Å, with a dipole correction. Its k-mesh is 2×2 shifted for structures and 3×3 shifted for energies, which are extrapolated from a Gaussian smearing of 0.2 eV. Each energy had a search for lower electronic states. rev-vdW-DF2's also tested for a magnet, and the other methods have spin only where it found one. In a bond or a structure the slab's atoms are marked (s) and the layer's (l), and z is from the slab's highest atom under the layer alone. Atoms count as bonded within 1.22 times the sum of their covalent radii plus 0.1 Å, and hollows of different stacking aren't told apart. Wavenumbers are with the slab held still, so by the reduced mass the stretch of a bond to one of its atoms is too low, by up to about half where that atom is much the lighter. The layer is held still too, so the stretch of a heavy atom's bond to one of its light atoms can be several times too low. The layer's copies are spectators, and whatever the equation names is added to them. Every structure has that same count, which stay whole on the slab but are arranged anew, and its energy is taken against the layer alone, as its own search arranged it, which needn't be the lowest way. What is added can squeeze the spectators into the rest of a small cell, which can cost more than on a wide face at this coverage. Only a metal atom that is added, bare or in a complex, may bond to spectators, and not if one of its ligands is their like. Any other bond to one counts as another species, and so as another step. Whether such a layer would form, or last at a process's temperature, isn't tested here.", "the_layer_alone_in_rev-vdW-DF2": {"copies_by_their_bonds": {"C to 1 Ru (×5)": 3, "C to 1 Ru (×4); C to 2 Ru": 1}}, "known_errors": ["Against 9 binding energies of H, O and small molecules on Ru, Rh and Ir, derived from measurements, the mean absolute error was 0.33 eV (29% of the mean size) in rev-vdW-DF2, 0.49 (43%) in r²SCAN+rVV10, 0.33 (29%) in optB88-vdW and 0.29 (25%) in RPBE. In rev-vdW-DF2, all of them were too strong. RPBE's error is mostly that of NH₃ and two alkanes, which it binds too weakly or not at all. In rev-vdW-DF2, 7 differences between them of over 0.2 eV (0.61 on average) were 25% off, and 100% had the right sign. So rev-vdW-DF2 missed our pass mark (0.2 eV and 25%, with differences under 50% off and 85% right in sign). Trends between faces are barely tested. No measured case had a halogen, a precursor or a large ligand, or was on Mo or a compound.", "That check is of clean faces. Among spectators only two values were checked, water's binding among O on Ru and CO's barrier to burning among O on Rh (with 0.44 of a layer, against the measured 0.5), and the mean absolute error was 0.18 eV (20% of the mean size) in rev-vdW-DF2, 0.33 (37%) in r²SCAN+rVV10, 0.18 (21%) in optB88-vdW and 0.27 (30%) in RPBE. These are too few for a pass.", "A lower arrangement may exist. A fragment that is no step's reactant has seldom had such a start.", "Of 161 random states and tops on covered faces, a search twice as long from another seed found one lower by over 0.1 eV for 29 (18%), by 1.12 eV at most, and only a higher one for 25. It found one for 1 of the 2 that had none.", "In 14 random cases with no spin in the narrower cells, VASP's r²SCAN+rVV10 gave the saddles' heights over their two ends within 0.008 eV of this program's on average (1.0% of their mean size), and 0.04 eV at worst."], "search": "The learned potential PET-MAD relaxed 56 starts, and then 32 changes to the lowest. Some were set aside, as it bonded to a spectator (2 starts). Another learned potential relaxed the lowest again. DFT relaxed 4 of the proposed structures.", "reaction": "0.5 H2(g) → H*", "its_energy_eV": {"covered": {"rev-vdW-DF2": -0.54, "r²SCAN+rVV10": -0.64, "optB88-vdW": -0.47, "RPBE": -0.32, "range": "0.32 eV, 65% of their mean size (0.17 eV without RPBE)", "signs": "agree"}, "clean": {"rev-vdW-DF2": -0.62, "r²SCAN+rVV10": -0.73, "optB88-vdW": -0.56, "RPBE": -0.47}}, "rise_from_the_clean_face_eV": {"rev-vdW-DF2": 0.08, "r²SCAN+rVV10": 0.08, "optB88-vdW": 0.08, "RPBE": 0.15, "range": "0.07 eV, of values near zero (0.00 eV without RPBE)", "signs": "agree"}, "in_rev-vdW-DF2": {"bonded": "H to 3 Ru", "bonded_on_the_clean_face": "H to 3 Ru", "bonds_to_the_slab_Å": {"H1–Ru(s)": [1.89, 1.9, 1.92]}, "bader_charge_e": -0.28, "work_function_eV": {"the_layer_alone": 3.6, "with_it": 3.59}, "wavenumbers_cm-1": "747 870 1116", "to_the_nearest_spectators_Å": ["H1–H(l) 2.42", "H1–H(l) 3.04", "H1–C(l) 3.18"], "structure_Å": "H1 0.00 0.00 0.96; Ru(s) 0.00 -1.57 -0.12; Ru(s) -1.39 0.77 -0.12; Ru(s) 1.37 0.74 -0.10; H(l) -1.33 -1.30 2.49; H(l) -2.58 0.74 2.38; C(l) 0.29 2.99 2.01"}, "notes": ["Some of the clean face's values are from a cell of another width."], "run_times": ["a search for a fragment's layers with the learned potential PET-MAD (244 atoms): 4,527 s on 16 vCPUs (AMD EPYC).", "anneals by molecular dynamics, and relaxations with a learned potential, and not DFT (164 atoms): 120 s on one shared H100.", "relaxations with a learned potential, and not DFT, 2 runs (164 to 165 atoms): 2 s each on one shared H100.", "rev-vdW-DF2 relaxation of a slab in our DFT code, 8 runs (164 to 165 atoms): 282 to 1,698 s each on 16 vCPUs (AMD EPYC, Intel Xeon).", "rev-vdW-DF2 single point on a slab in our DFT code, with a search for lower electronic states, 4 runs (164 to 165 atoms): 73 to 3,344 s each on 16 vCPUs (AMD EPYC, Intel Xeon).", "a search for a fragment's poses with the learned potential PET-MAD (101 atoms): 45 s on 16 vCPUs (AMD EPYC).", "a search for a fragment's poses among spectators with the learned potential PET-MAD (165 atoms): 774 s on 16 vCPUs (Intel Xeon).", "r²SCAN+rVV10 single point on a slab in our DFT code, with a search for lower electronic states, 2 runs (164 to 165 atoms): 538 to 743 s each on 16 vCPUs (Intel Xeon).", "optB88-vdW single point on a slab in our DFT code, with a search for lower electronic states, 2 runs (164 to 165 atoms): 122 to 448 s each on 16 vCPUs (AMD EPYC, Intel Xeon).", "RPBE single point on a slab in our DFT code, with a search for lower electronic states, 2 runs (164 to 165 atoms): 93 to 157 s each on 16 vCPUs (AMD EPYC, Intel Xeon).", "rev-vdW-DF2 force constants of an adsorbate by finite differences in our DFT code (165 atoms): 272 s on 16 vCPUs (Intel Xeon)."]}